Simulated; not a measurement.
{"formula": "TaVMoIr", "space_group": "F-43m", "property": "magnetic ground state among collinear orders", "method": {"name": "r²SCAN", "program": "dft", "known_error": "On metals of V to Ni other than oxides and halides in our tests, it told rightly whether a magnet has a net moment or is an antiferromagnet in 82 of 96, made strong magnets' net moments 14% too large on average, and gave moments to 13 of 22 that have no magnetic order. Its competing phases and elements may have used any of our builds. Put on one zero, their energies agreed within 0.13 meV per atom in nine of ten, but about one magnetic run in fifty ended in another state."}, "notes": ["The moments are spins alone, and a site's is that within a sphere whose radius is about 0.4 of its atom's shortest bond.", "The values with spin–orbit coupling rest on a further run, with no atom moved and the spins started along c. All the others leave it out.", "The polarisation is averaged over about 0.1 eV.", "Moments that are too large can reverse the polarisation's sign, as they do in iron.", "In our tests r²SCAN made most magnetic metals' net moments too large, a few by over half. A weak moment can be several times too large, and even a large one may not be real."], "caution": "Some of these results are doubtful; see the notes after them.", "structure": {"cell": {"a": 6.242}, "sites": [["Ta", "4a", 0, 0, 0], ["V", "4b", 0.5, 0.5, 0.5], ["Mo", "4c", 0.25, 0.25, 0.25], ["Ir", "4d", 0.75, 0.75, 0.75]], "relaxed_in": "r²SCAN", "starting_structure": "a calculated one from the Alexandria database"}, "values": {"magnetic_order": "ferromagnetic", "kind_of_order_is_decided_in_this_method": true, "net_moment_μB_per_formula_unit": 0.72, "magnetisation_T": 0.14, "site_moments_μB": {"V": 0.84, "Mo": -0.22, "Ir": 0.07}, "spin_polarisation_at_fermi_level_percent": 65, "with_spin_orbit": {"sizes_of_spin_moments_μB": {"V": 0.76, "Mo": 0.2}, "net_spin_moment_μB_per_formula_unit": 0.63}, "without_it_on_the_same_k_points": {"sizes_of_spin_moments_μB": {"V": 0.8, "Mo": 0.22}, "net_spin_moment_μB_per_formula_unit": 0.67}, "list_of_orders": [{"order": "parallel spins", "energy_meV_per_magnetic_atom": 0}, {"order": "spins opposed in half of the V–V pairs at 4.41 Å and all at 6.24 Å (0.6 μB on V)", "energy_meV_per_magnetic_atom": 9.1}, {"order": "spins opposed in 2/3 of the V–V pairs at 4.41 Å and none at 6.24 Å (0.3 μB on V)", "energy_meV_per_magnetic_atom": 11.7}, {"order": "spins opposed in 2/3 of the V–V pairs at 4.41 Å and 1/3 at 6.24 Å (0.3 μB on V)", "energy_meV_per_magnetic_atom": 12.2}]}, "ground_state": {"method": "r²SCAN", "program": "dft", "energy_above_hull_meV_per_atom": 72}, "notes_on_the_results": {"notes": ["By their coarse meshes of k-points, the list's energies can be several meV off.", "This is the lowest state found from six collinear starts. The list's distances and energies, per V, are from rougher runs with fewer k-points, on the structure relaxed from parallel spins. With the two compared states relaxed and with the full k-points, the best other state lies 9.9 meV per V higher. The list leaves out further states, from +12.6 up."]}}